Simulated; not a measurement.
{"formula": "LaFeRhSi2", "space_group": "I-4m2", "property": "plasma frequency and Fermi velocity", "method": {"name": "r²SCAN", "program": "The DFT code and BoltzTraP2 26.3.1", "known_error": "In our tests on 28 metals, its plasma frequencies missed the measured ones by 13% in the median and were mostly too high, most of all in the magnets Fe and FeSn, at 1.7 and 2.6 times the measured."}, "notes": ["BoltzTraP2 interpolated the bands from 853 irreducible k-points. The sums over the Fermi surface are at 300 K, without spin–orbit coupling, averaged over magnetic domains. The plasma frequency is Drude's, unscreened. All electrons are taken to have one mean free path λ, which isn't calculated. Correlations that make electrons heavier are left out.", "These are the figures of the magnetic order that is given, and can change much with that order.", "The remaining notes are on the crystal's structure and ground state.", "r²SCAN puts the magnetic metals Cr, Fe and Co too low in energy beside many of their compounds, so one that has been made can seem unstable, most of all where that element is among its competing phases.", "r²SCAN can give a metal moments that are too large, or that the real one lacks, and can choose the wrong order."], "structure": {"cell": {"a": 4.121, "c": 10.161}, "sites": [["La", "2a", 0, 0, 0], ["Fe", "2c", 0, 0.5, 0.25], ["Rh", "2d", 0, 0.5, 0.75], ["Si", "4e", 0, 0, 0.3664]], "relaxed_in": "r²SCAN", "starting_structure": "a calculated one from the Materials Project"}, "values": {"plasma_frequency_eV": 2.49, "rms_fermi_velocity_1e5_m_per_s": 2.66, "resistivity_times_mean_free_path_1e-16_ohm_m2": 23.2, "lowest_plasma_frequency_eV": 2.24, "highest_plasma_frequency_eV": 2.91, "resistivity_times_mean_free_path_along_best_axis_1e-16_ohm_m2": 18.3, "resistivity_times_mean_free_path_along_worst_axis_1e-16_ohm_m2": 26.7}, "ground_state": {"method": "r²SCAN", "program": "dft", "energy_above_hull_meV_per_atom": 42, "magnetic_order": "antiferromagnetic"}, "notes_on_the_results": {"notes": ["The plasma frequency is 2.24 eV in the ab plane and 2.91 along c, with a root mean square of 2.49. On their own k-mesh, these sums have 0.58 states per eV and atom at the Fermi level.", "The resistivity times λ is 26.7 × 10⁻¹⁶ Ω m² in the ab plane and 18.3 along c, with a harmonic mean of 23.2."]}, "run_times": {"this_property": ["r²SCAN single point with band energies, 6 runs (10 atoms, 480 k-points, spin-polarised): from 35 s (bands at 134 k-points) to 58 s (bands at 320 k-points) on 16 vCPUs (AMD EPYC), summing to 5.0 min.", "BoltzTraP2, band interpolation and Boltzmann transport, 3 runs (10 atoms, 12 bands): from 5 s (134 irreducible k-points) to 8 s (853 irreducible k-points) on 4 vCPUs (AMD EPYC), summing to 19 s.", "Together these used 81 vCPU-minutes."]}}